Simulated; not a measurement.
{"material": "amorphous SiO₂/largely crystalline HfO₂ with an oxide layer of 50% Hg and 50% Ta", "family": "dipole layers between amorphous silica and largely crystalline hafnia", "design": {"dopant": "Hg", "codopant": "Ta", "share": 50}, "added_cations_1e14_per_cm2": {"Hg": 3.63, "Ta": 3.63}, "method": "Learned potentials made this structure. NEP89 quenched the two films, and PET-MAD relaxed them, and then, with every mass set to 25 u, melted the middle of the stack at 5000 K, held it at 3200 K for 4.5 ps, cooled it to 1400 K in 9 ps and then to 100 K, and relaxed it. r²SCAN at 500 eV (PAW, Γ point, dipole correction) then relaxed it for up to 12 steps, towards 0.12 eV/Å. Atoms tagged 0 stayed where the potentials put them, and those tagged 2 moved as one body. The undoped stacks' and crystalline oxides' values were calculated beforehand in the DFT code, with the same PAW files. A threshold shift is the vacuum step of a blank, which is the same stack with a layer of HfO₂, less this stack's.", "check_against_measurements": "This method missed its check: for six elements, differences between mean shifts were 0.32 V off, where 0.25 was allowed and predicting no change gives 0.44. That supports a large change's direction, and not its size. The other quantities are unchecked. No measured shift was compared for Hg.", "limits": "There is no silicon channel, gate metal or fixed charge, and the layer was put at the interface by hand. The potentials have no explicit long-range electrostatics. PET-MAD's energies favour large dipoles more than r²SCAN's do, so it probably exaggerates differences between layers. The slab's free faces can set its gap. The melt's height is fixed by an assumed volume for each oxide, which the added thickness mostly repeats.", "note": "This is one small glass. Its step scatters from glass to glass by 0.6 to 1.2 V, depending on the layer, so only the mean of many is a prediction. A state's shares are as the DFT code divides it among the atoms, and another division would give other shares.", "zero_of_the_shifts": "The blank only adds HfO₂ to HfO₂, which should shift nothing, yet its vacuum step lies 0.26 ± 0.05 V from that of the stack with no layer, for an unknown cause. So the zero of these shifts is unsure by about that much, and those from the blank were mostly more negative than the measured ones.", "left_out_of_the_mean_because": "the gap was under 0.2 eV", "r2SCAN": {"vacuum_step_hafnia_less_silica_eV": -1.631, "slab_gap_eV": 0.004, "highest_filled_state_shares": {"O": 0.96, "Si": 0.0, "Hf": 0.04, "Ta": 0.0, "Hg": 0.0}, "lowest_empty_state_shares": {"O": 0.96, "Si": 0.04, "Hf": 0.0, "Ta": 0.0, "Hg": 0.0}, "threshold_shift_V": 0.864, "largest_force_left_eV_per_angstrom": 0.115, "dopants": {"Hg": {"effective_coordination_number": 2.1, "oxygen_bond_angstrom": 2.211, "share_of_its_oxygens_on_Si": 0.5, "share_of_its_oxygens_on_Hf": 0.38}, "Ta": {"effective_coordination_number": 4.51, "oxygen_bond_angstrom": 1.91, "share_of_its_oxygens_on_Si": 0.12, "share_of_its_oxygens_on_Hf": 0.76}}, "Si_O_Si_bridges": 44, "oxygens_on_one_Si": 9, "O_O_bonds": 0}, "structure_from_the_learned_potentials": {"cell_angstrom": [10.5, 10.5, 30.0], "elements": "O Si Si O O Si Si O O Si O O O O O O Si Si O O O O O Si O O O O O Si O O Si Si Si O O O O O Si O Si O O Si O Si O O O O O O Si Si Si O Si O Si O O O O O Si Si Si O O O O O Hf O O O O O Hf O Hf O Hf O O O O Hf O O O O O Hf O Hf Hf O Hf O O Hf Hf O O O O Hf O O Hf O O Hf Hf O Hf Hf O Hf Hf O O O Hf O O O O Hf O Hf O O Hf Hf O O O O O O O Ta O O O O O Hg O Hg Ta O O O O Ta O O Hg Ta O Hg", "tags": "1000100101101101111100110000111110100111001011001001100111001011001001112222122121212212112222211222212112121122122112121111112121122112221111111111111111111111111111", "positions_angstrom": [[0.57, 4.555, 12.322], [0.858, 0.258, 6.806], [0.683, 7.931, 6.458], [0.767, 7.976, 8.088], [9.394, 8.554, 15.268], [5.648, 7.048, 6.713], [1.409, 3.101, 6.871], [3.663, 4.316, 9.932], [6.904, 7.275, 5.66], [3.743, 9.753, 13.1], [10.42, 9.567, 12.335], [8.52, 2.298, 8.334], [3.414, 1.712, 9.935], [4.147, 9.557, 10.138], [2.857, 6.079, 8.178], [2.409, 8.821, 13.195], [1.603, 5.77, 12.072], [4.098, 0.535, 10.748], [9.011, 7.762, 11.234], [1.615, 8.71, 10.574], [10.346, 3.455, 6.613], [1.143, 9.414, 5.924], [1.127, 2.289, 14.838], [9.282, 9.33, 11.155], [4.306, 6.373, 6.057], [8.108, 4.556, 7.112], [7.948, 8.412, 7.745], [8.141, 2.042, 5.86], [7.957, 10.095, 11.559], [8.126, 2.951, 9.746], [8.416, 5.386, 11.865], [1.796, 5.99, 10.499], [5.226, 8.3, 10.735], [8.178, 8.204, 6.124], [7.056, 0.896, 11.871], [1.36, 10.481, 8.329], [1.685, 6.778, 5.93], [4.274, 2.956, 7.716], [6.434, 9.013, 9.75], [0.795, 7.072, 12.646], [8.206, 0.493, 6.414], [6.148, 6.028, 7.861], [3.372, 9.139, 19.254], [6.993, 0.261, 7.509], [9.234, 3.098, 13.017], [1.204, 8.59, 12.158], [1.627, 2.932, 8.458], [8.802, 3.104, 6.937], [9.919, 9.686, 9.728], [5.395, 8.51, 7.442], [6.852, 3.969, 9.363], [9.477, 3.684, 10.32], [4.237, 7.027, 10.246], [9.749, 0.4, 6.928], [2.838, 5.842, 6.584], [3.262, 2.947, 8.9], [7.922, 6.638, 10.912], [6.43, 7.101, 11.298], [6.639, 9.308, 8.177], [1.596, 1.596, 6.238], [9.54, 4.19, 11.858], [2.412, 4.269, 6.298], [7.065, 0.992, 13.48], [7.742, 2.058, 10.993], [9.667, 7.594, 5.935], [8.064, 9.692, 5.419], [3.211, 5.919, 9.711], [0.899, 9.18, 9.179], [7.376, 5.182, 8.429], [8.224, 6.153, 9.391], [9.074, 5.231, 14.38], [3.06, 5.491, 12.718], [4.513, 6.673, 22.77], [4.183, 8.422, 24.58], [3.034, 10.173, 24.154], [6.992, 4.923, 24.534], [4.947, 9.604, 18.908], [9.436, 8.426, 24.578], [7.034, 10.176, 22.575], [0.393, 8.362, 20.922], [0.371, 1.423, 23.048], [2.935, 5.211, 20.314], [5.627, 4.922, 23.056], [9.297, 6.747, 17.159], [3.037, 3.173, 24.152], [1.74, 4.928, 24.53], [0.649, 3.603, 18.742], [7.04, 6.667, 22.573], [3.894, 10.431, 14.559], [0.187, 10.174, 20.082], [4.51, 3.173, 22.761], [4.509, 10.176, 22.77], [9.762, 6.677, 22.765], [1.738, 1.423, 24.52], [9.435, 4.928, 24.581], [4.524, 1.365, 19.007], [8.694, 0.337, 16.999], [8.29, 6.673, 24.158], [5.626, 1.425, 23.059], [9.433, 1.419, 24.576], [8.289, 3.174, 24.163], [3.233, 8.289, 17.826], [1.785, 3.177, 22.568], [1.588, 3.304, 20.41], [10.04, 6.619, 15.351], [7.041, 3.174, 22.576], [3.489, 2.837, 19.833], [9.761, 3.177, 22.772], [0.069, 4.65, 16.242], [8.823, 8.821, 17.377], [9.755, 10.173, 22.76], [6.994, 8.423, 24.526], [7.015, 6.654, 20.325], [1.785, 10.17, 22.567], [1.79, 6.673, 22.568], [9.748, 4.889, 18.275], [4.587, 4.687, 19.438], [4.18, 1.428, 24.58], [6.851, 10.133, 20.316], [3.037, 6.672, 24.156], [3.673, 1.711, 17.043], [2.963, 1.572, 15.244], [5.61, 8.107, 17.544], [8.668, 5.865, 19.668], [1.589, 6.768, 15.583], [3.943, 3.193, 14.82], [0.376, 4.927, 23.053], [2.686, 0.085, 19.347], [1.742, 8.425, 24.525], [0.641, 1.54, 20.846], [8.765, 10.472, 20.189], [8.289, 10.172, 24.156], [6.991, 1.427, 24.535], [1.575, 6.708, 20.509], [6.11, 8.385, 21.004], [4.182, 4.919, 24.575], [0.375, 8.427, 23.05], [5.623, 8.424, 23.056], [4.913, 8.814, 12.409], [6.292, 2.192, 16.048], [5.868, 5.039, 20.884], [0.013, 9.344, 18.314], [5.525, 1.116, 20.803], [7.401, 8.381, 18.842], [8.845, 2.472, 15.646], [7.689, 1.87, 17.29], [3.099, 8.062, 20.377], [5.586, 0.961, 11.238], [3.604, 4.921, 17.338], [4.381, 7.196, 16.052], [0.503, 4.996, 20.971], [6.848, 4.353, 13.616], [5.599, 6.418, 18.719], [4.016, 6.462, 14.196], [5.016, 3.595, 16.368], [5.472, 3.25, 18.278], [6.603, 0.915, 18.538], [6.922, 8.756, 16.345], [6.049, 4.929, 15.715], [10.07, 3.425, 14.805], [3.267, 0.493, 12.158], [8.414, 3.41, 18.084], [5.145, 4.119, 11.658], [2.641, 6.578, 17.079], [1.33, 6.416, 18.424], [8.163, 10.034, 14.412]]}, "structure_after_r2SCAN": {"cell_angstrom": [10.5, 10.5, 30.0], "elements": "O Si Si O O Si Si O O Si O O O O O O Si Si O O O O O Si O O O O O Si O O Si Si Si O O O O O Si O Si O O Si O Si O O O O O O Si Si Si O Si O Si O O O O O Si Si Si O O O O O Hf O O O O O Hf O Hf O Hf O O O O Hf O O O O O Hf O Hf Hf O Hf O O Hf Hf O O O O Hf O O Hf O O Hf Hf O Hf Hf O Hf Hf O O O Hf O O O O Hf O Hf O O Hf Hf O O O O O O O Ta O O O O O Hg O Hg Ta O O O O Ta O O Hg Ta O Hg", "tags": "1000100101101101111100110000111110100111001011001001100111001011001001112222122121212212112222211222212112121122122112121111112121122112221111111111111111111111111111", "positions_angstrom": [[0.488, 4.566, 12.35], [0.858, 0.258, 6.806], [0.683, 7.931, 6.458], [0.767, 7.976, 8.088], [8.923, 8.442, 15.412], [5.648, 7.048, 6.713], [1.409, 3.101, 6.871], [3.63, 4.283, 9.918], [6.904, 7.275, 5.66], [3.68, 9.795, 13.065], [10.422, 9.578, 12.321], [8.52, 2.298, 8.334], [3.51, 1.657, 9.765], [4.139, 9.496, 10.048], [2.857, 6.079, 8.178], [2.386, 8.813, 13.174], [1.522, 5.757, 12.058], [4.096, 0.479, 10.662], [8.968, 7.776, 11.26], [1.636, 8.711, 10.557], [10.346, 3.455, 6.613], [1.143, 9.414, 5.924], [0.694, 2.115, 15.071], [9.277, 9.338, 11.157], [4.306, 6.373, 6.057], [8.108, 4.556, 7.112], [7.948, 8.412, 7.745], [8.141, 2.042, 5.86], [7.973, 10.146, 11.522], [8.11, 2.944, 9.76], [8.377, 5.376, 11.89], [1.762, 5.928, 10.48], [5.213, 8.267, 10.75], [8.178, 8.204, 6.124], [7.007, 0.885, 11.85], [1.36, 10.481, 8.329], [1.685, 6.778, 5.93], [4.151, 3.038, 7.598], [6.412, 9.015, 9.752], [0.752, 7.082, 12.579], [8.206, 0.493, 6.414], [6.148, 6.028, 7.861], [2.816, 9.113, 19.391], [6.993, 0.261, 7.509], [9.169, 3.084, 13.085], [1.189, 8.585, 12.132], [1.627, 2.932, 8.458], [8.802, 3.104, 6.937], [9.918, 9.66, 9.723], [5.395, 8.51, 7.442], [6.852, 3.969, 9.363], [9.459, 3.641, 10.37], [4.216, 6.982, 10.284], [9.749, 0.4, 6.928], [2.838, 5.842, 6.584], [3.232, 2.973, 8.902], [7.908, 6.628, 10.93], [6.416, 7.111, 11.303], [6.639, 9.308, 8.177], [1.596, 1.596, 6.238], [9.476, 4.159, 11.91], [2.412, 4.269, 6.298], [6.899, 0.925, 13.455], [7.656, 2.106, 11.024], [9.667, 7.594, 5.935], [8.064, 9.692, 5.419], [3.185, 5.901, 9.718], [0.899, 9.18, 9.179], [7.376, 5.182, 8.429], [8.219, 6.146, 9.405], [8.575, 5.125, 14.538], [2.97, 5.494, 12.736], [4.002, 6.676, 22.929], [3.672, 8.425, 24.74], [2.523, 10.176, 24.314], [6.481, 4.926, 24.694], [4.382, 9.608, 19.063], [8.925, 8.429, 24.737], [6.524, 10.179, 22.735], [-0.108, 8.367, 21.086], [-0.14, 1.426, 23.208], [2.398, 5.175, 20.479], [5.116, 4.925, 23.216], [8.772, 6.653, 17.32], [2.526, 3.175, 24.312], [1.229, 4.931, 24.69], [0.123, 3.553, 18.905], [6.529, 6.67, 22.733], [3.71, 10.523, 14.51], [-0.279, 10.158, 20.194], [4.0, 3.176, 22.921], [3.998, 10.178, 22.93], [9.251, 6.679, 22.924], [1.227, 1.426, 24.68], [8.924, 4.931, 24.741], [4.013, 1.339, 19.157], [8.113, 0.218, 17.062], [7.78, 6.676, 24.317], [5.114, 1.428, 23.219], [8.922, 1.422, 24.736], [7.778, 3.177, 24.322], [2.67, 8.283, 17.961], [1.274, 3.18, 22.728], [1.066, 3.289, 20.563], [9.534, 6.511, 15.537], [6.53, 3.176, 22.736], [2.956, 2.798, 19.987], [9.25, 3.18, 22.932], [-0.416, 4.549, 16.387], [8.283, 8.736, 17.518], [9.244, 10.176, 22.919], [6.483, 8.426, 24.686], [6.463, 6.645, 20.468], [1.274, 10.173, 22.727], [1.278, 6.675, 22.728], [9.204, 4.82, 18.439], [4.047, 4.651, 19.594], [3.669, 1.43, 24.74], [6.364, 10.127, 20.451], [2.526, 6.675, 24.315], [3.211, 1.54, 17.187], [2.575, 1.452, 15.373], [5.077, 8.078, 17.709], [8.093, 5.8, 19.812], [1.073, 6.71, 15.724], [3.406, 3.162, 15.003], [-0.135, 4.93, 23.213], [2.067, 0.024, 19.533], [1.231, 8.428, 24.684], [0.114, 1.53, 21.036], [8.283, 10.462, 20.337], [7.778, 10.175, 24.316], [6.48, 1.43, 24.695], [1.052, 6.689, 20.641], [5.589, 8.391, 21.172], [3.671, 4.922, 24.735], [-0.136, 8.43, 23.209], [5.112, 8.427, 23.216], [4.874, 8.871, 12.377], [5.776, 2.174, 16.168], [5.318, 5.034, 21.058], [-0.534, 9.302, 18.45], [5.027, 1.104, 20.971], [6.865, 8.375, 19.013], [8.361, 2.342, 15.706], [7.173, 1.789, 17.368], [2.593, 8.012, 20.506], [5.568, 0.904, 11.147], [3.079, 4.89, 17.509], [3.848, 7.173, 16.236], [-0.029, 4.986, 21.138], [6.63, 4.484, 13.735], [5.066, 6.39, 18.886], [3.634, 6.379, 14.399], [4.502, 3.593, 16.516], [4.923, 3.208, 18.432], [6.092, 0.886, 18.672], [6.409, 8.582, 16.479], [5.515, 4.914, 15.862], [9.67, 3.277, 14.977], [3.208, 0.465, 12.024], [7.91, 3.331, 18.153], [4.995, 4.102, 11.785], [2.119, 6.547, 17.229], [0.8, 6.388, 18.577], [7.852, 9.936, 14.46]]}, "run_times": ["melt and quench of 2 cells with the learned potential PET-MAD, 64 runs (166 atoms): 2,967 to 5,848 s each on 4 vCPUs (AMD EPYC, Intel Xeon).", "r²SCAN relaxation, 120 runs (166 atoms): 178 to 1,209 s each on 16 vCPUs (AMD EPYC, Intel Xeon).", "HSE06 single point, 3 runs (166 atoms): 631 to 930 s each on 16 vCPUs (AMD EPYC, Intel Xeon)."]}